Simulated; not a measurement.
{"formula": "K5Eu2Si4O13F", "space_group": "P2_1/m", "property": "magnetic ground state among collinear orders", "method": {"name": "r²SCAN", "program": "dft", "known_error": "On compounds whose moments are Eu's in our tests, it told rightly whether a magnet has a net moment or is an antiferromagnet in 40 of 65, gave a net moment to 25 of the 51 antiferromagnets, and gave moments to all 6 that have no magnetic order. Its competing phases and elements may have used any of our builds. Put on one zero, their energies agreed within 0.13 meV per atom in nine of ten, but about one magnetic run in fifty ended in another state."}, "notes": ["The moments are spins alone, and a site's is that within a sphere whose radius is about 0.4 of its atom's shortest bond.", "A label such as Eu1 counts that element's sites, in the structure's order.", "r²SCAN puts Eu's filled 4f levels too high, which narrows the gap of a compound of divalent Eu or closes it, and its volume can be 5% too small. It also binds trivalent Eu too weakly, by about 0.6 eV for each Eu atom beyond its usual error, in our test against measurement.", "Beside the open 4f shell of trivalent Ce, Eu or Yb, the gap in r²SCAN usually opens at the 4f levels, and was 4 to 8 times too narrow in our tests on five oxides."], "caution": "Some of these results are doubtful; see the notes after them.", "values": {"magnetic_order": "ferromagnetic", "kind_of_order_is_decided_in_this_method": false, "net_moment_μB_per_formula_unit": 12.0, "magnetisation_T": 0.37, "site_moments_μB": {"Eu1": 5.91, "Eu2": 5.9}, "list_of_orders": [{"order": "parallel spins", "energy_meV_per_magnetic_atom": 0}, {"order": "spins opposed in none of the Eu1–Eu2 pairs at 5.03 Å, none of the Eu2–Eu2 pairs at 5.59 Å, all of the Eu1–Eu1 pairs at 5.81 Å and none of the Eu2–Eu2 pairs at 6.70 Å", "energy_meV_per_magnetic_atom": 0.0}, {"order": "spins opposed in none of the Eu1–Eu2 pairs at 5.03 Å, half of the Eu2–Eu2 pairs at 5.59 Å, half of the Eu1–Eu1 pairs at 5.81 Å and half of the Eu2–Eu2 pairs at 6.70 Å", "energy_meV_per_magnetic_atom": 0.1}, {"order": "spins opposed in all of the Eu1–Eu2 pairs at 5.03 Å, none of the Eu2–Eu2 pairs at 5.59 Å, none of the Eu1–Eu1 pairs at 5.81 Å and none of the Eu2–Eu2 pairs at 6.70 Å", "energy_meV_per_magnetic_atom": 0.1}]}, "structure": {"cell": {"a": 7.163, "b": 5.852, "c": 18.203, "beta": 92.39}, "sites": [["K", "2e", 0.0239, 0.25, 0.25], ["K", "2e", 0.2908, 0.25, 0.683], ["K", "2e", 0.299, 0.25, 0.494], ["K", "2e", 0.6293, 0.25, 0.8037], ["K", "2e", 0.768, 0.25, 0.0103], ["Eu", "2e", 0.0963, 0.25, 0.869], ["Eu", "2e", 0.8278, 0.25, 0.6091], ["Si", "2e", 0.2152, 0.25, 0.0772], ["Si", "2e", 0.4647, 0.25, 0.3257], ["Si", "2e", 0.5817, 0.25, 0.1693], ["Si", "2e", 0.8336, 0.25, 0.416], ["O", "2e", 0.1844, 0.25, 0.9883], ["O", "2e", 0.4299, 0.25, 0.2351], ["O", "2e", 0.4472, 0.25, 0.0933], ["O", "2e", 0.6922, 0.25, 0.3399], ["O", "2e", 0.7128, 0.25, 0.4894], ["O", "4f", 0.0461, 0.5187, 0.5921], ["O", "4f", 0.1295, 0.0202, 0.1126], ["O", "4f", 0.2959, 0.5198, 0.8265], ["O", "4f", 0.3791, 0.0173, 0.3557], ["F", "2e", 0.9572, 0.25, 0.7411]], "relaxed_in": "r²SCAN", "starting_structure": "a measured one from the Crystallography Open Database"}, "ground_state": {"method": "r²SCAN", "program": "dft", "energy_above_hull_meV_per_atom": 0}, "notes_on_the_results": {"notes": ["By their coarse meshes of k-points, the list's energies can be several meV off.", "The lowest orders that were compared lie within 1 meV per magnetic atom of each other, so in this method the crystal would order only below about 10 K, if at all, unless other pairs of spins couple more strongly.", "Its Eu has a moment of about 6 μB, which marks it as trivalent, or nearly so. The real trivalent ion has no moment in its ground state, since its orbital moment, which is left out here, cancels its spin. r²SCAN also puts its one empty majority-spin 4f level at or just above the Fermi level, which closes any real gap or makes it far too narrow.", "The magnetic order is undecided, since the lowest states are too close to rank with confidence. One of them has opposed spins and no net moment, and the values are for another. The pairs that F bridges at over 140° are Eu–F–Eu at 5.03 Å (178°).", "This is the lowest state found from 22 collinear starts. The list's distances and energies, per Eu, are from rougher runs with fewer k-points, on the structure relaxed from parallel spins. With the full k-points, and relaxed only where that promised a gain, the best other state lies within 0.1 meV per Eu of it. In the rougher runs, an opposed order at +0.2 meV per Eu has a gap in r²SCAN that is 0.10 eV wider than parallel spins'. The list leaves out further states, from +0.1 up."]}}